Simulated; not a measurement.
{"formula": "RaPbF6", "space_group": "R-3", "property": "band gap under pressure", "method": {"name": "r²SCAN, from cells of slightly less and more volume with the shape and atoms relaxed, at 0 K", "program": "dft", "known_error": "In our tests of r²SCAN on nine mostly stiff crystals without moments, the gap's dE/d ln V was on average 1.0 eV from the measured one and its dE/dP 7 meV per GPa, though a soft crystal's error per GPa can be many times that."}, "notes": ["The slopes leave out spin–orbit coupling, which can change them.", "The remaining notes are on the crystal's structure and ground state.", "Nearly all the compounds of Ra from which the hull is built are copies of like elements' compounds, so a missing competing phase is likelier than usual.", "The gap of a halide in r²SCAN is typically 25 to 35% too narrow, by our tests."], "caution": "Some of these results are doubtful; see the notes after them.", "structure": {"cell": {"a": 7.591, "c": 7.655}, "sites": [["Ra", "3a", 0, 0, 0], ["Pb", "3b", 0, 0, 0.5], ["F", "18f", 0.0592, 0.2355, 0.6717]], "relaxed_in": "r²SCAN", "starting_structure": "a guess, made by putting other elements into another crystal's structure, with its cell estimated from like compounds, by learned potentials and a fit to DFT's volumes"}, "values": {"gap_slope_with_pressure_meV_per_GPa": null, "gap_slope_with_log_volume_eV": null, "least_direct_gap_slope_with_log_volume_eV": 0.96, "hydrostatic_bulk_modulus_GPa": 38.4}, "ground_state": {"method": "r²SCAN", "program": "dft", "energy_above_hull_meV_per_atom": 0, "band_gap_eV": 4.07, "band_gap_with_spin_orbit_eV": 4.04, "magnetic_order": "none"}, "notes_on_the_results": {"notes": ["With 2% less and more volume (steps of 0.02 in ln V), and the shape and atoms relaxed, the pressure changes by +0.81 and −0.73 GPa, which is a bulk modulus of 38.4 GPa. Each 1% of volume changes a by 0.37% and c by 0.27%.", "The r²SCAN gap changes by −13 meV when squeezed and by +2 meV when stretched. Those make no single slope. The squeezed side alone gives a dE/d ln V of 0.65 eV and the stretched side 0.11, and neither counts as a result.", "The least direct gap changes by −22 meV when squeezed and by +17 meV when stretched, so its dE/d ln V is 0.96 eV and its dE/dP is −25.0 meV per GPa.", "A slope of under 1 eV in the volume is within the method's error, so even its sign is unsure."]}, "run_times": {"this_property": ["r²SCAN relaxation in a fixed cell, 5 runs (8 atoms, 320 k-points): from 9 s (1 step) to 28 s (4 steps) on 16 vCPUs (Intel Xeon), summing to 80 s.", "r²SCAN single point with band energies, 3 runs (8 atoms, 81 k-points, bands at 34 k-points): 7 to 9 s each on 4 vCPUs (Intel Xeon), summing to 25 s.", "Together these used 23 vCPU-minutes."]}}